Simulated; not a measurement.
{"property": "capture of carriers at a defect's level", "host": "monoclinic HfO₂", "formula": "HfO2", "space_group": "P2_1/c", "defect": "La on a site of Hf next to Si on a site of Hf", "symbol": "La_Hf–Si_Hf", "level": "(+2/+1)", "method": "Every value is calculated by DFT, and not measured, in our plane-wave PAW DFT code. Each is under its method's name: the screened hybrid HSE06; DD-r²SCAN, which is r²SCAN with a share of 1/ε∞ = 0.22 of unscreened exact exchange; the middle-range hybrid HISS; or plain r²SCAN, whose gap is too narrow. The cell has 144 sites, on r²SCAN's lattice, with one mean-value k-point and smooth cutoffs centred on 510 eV (HSE06 and HISS) and 540 eV (DD-r²SCAN and r²SCAN). Each charge's start came from a search of many sites, shapes and spins in r²SCAN and HSE06, on an earlier build. HSE06 relaxed those starts. To find two states that a downhill path joins, one charge's structure is then given the other charge and relaxed. Each method relaxed both states at those spins, and followed each along the line through the minima, with closed shells kept unpolarised. Lower electronic states were searched for at both minima's structures, and not at the other points. The points take a looser SCF tolerance than the default, which moved a test's energy by under 0.2 meV. Where the carrier leaves its orbital on the defect, the difference of the two curves is extended as a straight line. Levels have Kumagai and Oba's correction (Phys. Rev. B 89, 195205), and count from that method's own band edges. The ions beyond the cell are added, as a second vibration that a point charge displaces, to the relaxation energies, Huang–Rhys factors, light, barriers and cross-sections. Cross-sections follow Alkauskas, Yan and Van de Walle (Phys. Rev. B 90, 075202), on each method's anharmonic curves. All take HSE06's electron–phonon coupling with the bands within 26 meV of the edge, uncorrected for the cell's charge, and a point charge's Sommerfeld factor at HSE06's harmonic mean mass. That analysis is by our own code. There is no spin–orbit coupling, dispersion term, vibrational entropy or narrowing of the gap by vibrations.", "lab_check": {"result": "This kind missed most of the marks that were set before it was compared with measurements. Only its levels passed. The figures are HSE06's, mostly for Si, Ge and GaN, and no gate oxide or silicon nitride was checked.", "levels": "Passed in HSE06 and DD-r²SCAN, and missed in the other two. 55 of 57 were found, and missed by 0.13 eV on average (10% of the gap), and by up to 0.67. DD-r²SCAN's missed by 0.13, HISS's by 0.18 and r²SCAN's by 0.28. Differences within a host missed by 0.14 eV, which is 90% of their mean size, though those over 0.2 eV had the right sign in 93% of pairs. The only three in oxides (Ga₂O₃ and ZnO) were all about 0.4 eV too shallow (34 to 71% of their depth). HSE06's gaps of GaN and AlN are 8% too narrow, and the other hybrids' 5 to 16% too wide. Oxides' gaps may be further off.", "relaxation_energies": "Missed. 20 were too large by 0.17 eV on average (53% of the measured mean), as an offset and not a factor, and the other hybrids' were larger still. In GaN about 0.07 eV of that comes from how the measured ones are defined. Changes within a host were good to 28%, and those over 0.1 eV had the right sign in 96% of pairs. Ten phonon energies were 37% too low, largely as they leave out the ions beyond the cell.", "light": "Missed. All 16 energies were too low, by 0.45 eV on average (17%; DD-r²SCAN's missed by 12% and HISS's by 11%) and by up to 1.3 in ZnO, though changes over 0.2 eV within a host all had the right sign. Ten widths in GaN were within 11% on average, but their order was unreliable.", "cross_sections": "Missed badly. 30 of 44 got a value. The 16 that release under three times their relaxation energy were off by a median factor of 10, and by up to 10⁵. The other 14 were off by a median factor of about 6,000, and by up to 10¹⁰ or more, nearly all too low, as were all 7 at attractive centres.", "barriers": "Missed. The cross-sections' own had a value for only 11, which missed by 0.02 eV on average, or as much as their size. Of the 16 classical barriers on the curves, 8 were under 0.1 eV, and the rest were 0.12 to 2.3 eV. So a high barrier or a small cross-section here doesn't show that the real capture is slow."}, "known_error": "A random sample, of 69 levels of 25 defects, was repeated in HSE06 in a cell about twice as large, at one k-point. In gaps over 2 eV the levels moved by 0.3% of the gap on average, the relaxation energies by 1.5% of their mean and the barriers by 5% of theirs. In narrower gaps those were 1.3%, 7% and 27%, the last mostly in a few cases. Cross-sections typically moved under twofold, but at worst by over 10⁵ (in Ge). By the later, fuller set of those repeats, about one in nine distances between the minima, and one in seven Huang–Rhys factors, moved by 10% or more. Searching 26 crossings in all coordinates changed their barriers by about 20% of their mean, and lowered 5 by over 0.1 eV. In a small cell, VASP's HSE06 repeated 172 sums of the two relaxation energies to 0.3% of their mean in the wider gaps, and to 0.5% in the narrower. In one more it ended in another electronic state, and was 55% higher. A barrier that rests on an extended curve is rough. Searching 61 defects again, with three times the random moves, found a lower state at 7 of their 183 stable charges (4%).", "definitions": "Q is the mass-weighted distance along the straight line from the higher charge's minimum (x = 0) to the lower's (x = 1). A charge's relaxation energy is its energy at the other's structure above its own minimum. Its phonon energy is from the cell's curvature along Q about that minimum, and its Huang–Rhys factor counts the phonons in its relaxation. A barrier on the curves is the least classical energy at which the two states meet, with the carrier at its band's edge. Tunnelling or a crossing off the line can make a real activation energy far lower, and a repulsive centre's field adds to it. Marcus's is (released − λ)²/4λ, for the mean relaxation energy λ, where the two are within twofold. A capture is inverted if it releases more than the final charge's relaxation energy. Light's energies are vertical ones, between the level and that band's edge. They're given where they lie in the gap and both charges keep the carrier on the defect, and don't show that it glows. A width is at half height, for a Gaussian. It takes one vibration along the line for all those in the cell, and so is narrower than they would give wherever soft and stiff ones both take part. A cross-section is for direct capture by many phonons alone, into one final structure, and is the coefficient over √(3kT/m), with the density-of-states mass. It leaves out capture through excited or hydrogen-like states, other vibrations, Auger capture and light, so a real one can be far larger. The carrier is taken to be in its band, though many oxides trap holes by themselves. A host's atom between the sites, with an empty site beside it, has sometimes just swung aside by about 1 Å, with its bonds whole. A small v is a vacancy.", "notes_with_values_in_HSE06_unless_they_name_another_method": ["In this host HSE06 traps a hole with no defect, about 0.11 eV from its band's edge. So a defect binds one only by as much as its level is deeper than that.", "Some of these results are doubtful; see the notes after them."], "band_gap_eV": {"HSE06": 5.72, "DD-r²SCAN": 6.58, "HISS": 6.58, "r²SCAN": 4.59}, "level_above_valence_band_eV": {"HSE06": 0.51, "DD-r²SCAN": 0.96, "HISS": 0.95, "r²SCAN": -0.12}, "distance_between_the_minima_u½Å": {"HSE06": 3.51, "DD-r²SCAN": 3.66, "HISS": 3.67, "r²SCAN": 3.32}, "longest_move_of_an_atom_Å": {"HSE06": 0.37, "DD-r²SCAN": 0.4, "HISS": 0.41, "r²SCAN": 0.34}, "part_of_each_relaxation_energy_from_ions_beyond_the_cell_eV": 0.28, "states": [{"charge": 2, "net_spin_μB": 3, "structure_in_HSE06": "One La lies on a 7-fold site of Hf, with 7 O at 2.31 to 2.74 Å. One Si lies 0.51 Å from a 7-fold site of Hf, with 5 O at 1.69 to 1.81 Å. Those two atoms are 4.08 Å apart.", "relaxation_is_a_rough_one_from_an_extended_curve_in": "HSE06, DD-r²SCAN, HISS and r²SCAN", "relaxation_energy_eV": {"HSE06": 1.56, "DD-r²SCAN": 1.59, "HISS": 1.81, "r²SCAN": 1.0}, "phonon_energy_meV": {"HSE06": 43, "DD-r²SCAN": 44, "HISS": 46, "r²SCAN": 39}, "Huang_Rhys_factor": {"HSE06": 33.0, "DD-r²SCAN": 33.0, "HISS": 37.0, "r²SCAN": 22.0}}, {"charge": 1, "net_spin_μB": 2, "structure_in_HSE06": "One La lies on a 7-fold site of Hf, with 7 O at 2.32 to 2.52 Å. One Si lies on a 7-fold site of Hf, with 4 O at 1.64 to 1.71 Å. Those two atoms are 3.75 Å apart. Of the host's other atoms, these have drawn together: O–Hf from 3.74 to 2.86 Å.", "relaxation_energy_eV": {"HSE06": 1.45, "DD-r²SCAN": 1.55, "HISS": 1.64, "r²SCAN": 1.04}, "phonon_energy_meV": {"HSE06": 34, "DD-r²SCAN": 35, "HISS": 36, "r²SCAN": 32}, "Huang_Rhys_factor": {"HSE06": 38.0, "DD-r²SCAN": 39.0, "HISS": 41.0, "r²SCAN": 27.0}}], "electron_capture": {"reaction": "La_Hf–Si_Hf(+2) + e⁻ → La_Hf–Si_Hf(+1)", "centre": "attractive", "energy_released_eV": {"HSE06": 5.21, "DD-r²SCAN": 5.62, "HISS": 5.62, "r²SCAN": 4.71}, "barrier_rests_on_an_extended_curve_in": "HSE06, DD-r²SCAN, HISS and r²SCAN", "barrier_on_the_curves_eV": {"HSE06": "over 2.5", "DD-r²SCAN": "over 2.5", "HISS": "over 2.5", "r²SCAN": "over 2.5"}, "Marcus's_barrier_eV": {"HSE06": 2.28, "DD-r²SCAN": "over 2.5", "HISS": 2.21, "r²SCAN": "over 2.5"}, "emitted_light_eV": {"HSE06": 3.76, "DD-r²SCAN": 4.08, "HISS": 3.98, "r²SCAN": 3.66}, "its_width_at_0_K_eV": {"HSE06": 0.51, "DD-r²SCAN": 0.5, "HISS": 0.52, "r²SCAN": 0.4}, "doubts_on_the_cross_section": "In HSE06 the capture releases over three times its relaxation energy, where one vibration gives far too little, and other routes usually take over. An attractive centre often captures much faster through its hydrogen-like states.", "direct_multiphonon_cross_section_at_300_K_cm²": {"HSE06": "under 1e-24", "DD-r²SCAN": "under 1e-24", "HISS": "under 1e-24", "r²SCAN": "under 1e-24"}, "in_HSE06": {"coupling_eV_per_u½Å": 0.018, "coupling_taken_at": "La_Hf–Si_Hf(+2)", "Sommerfeld_factor_at_300_K": 21.0}}, "hole_capture": {"reaction": "La_Hf–Si_Hf(+1) + h⁺ → La_Hf–Si_Hf(+2)", "centre": "repulsive", "energy_released_eV": {"HSE06": 0.51, "DD-r²SCAN": 0.96, "HISS": 0.95, "r²SCAN": -0.12}, "barrier_rests_on_an_extended_curve_in": "HSE06, DD-r²SCAN and r²SCAN", "Marcus's_barrier_eV": {"HSE06": 0.17, "DD-r²SCAN": 0.06, "HISS": 0.09, "r²SCAN": 0.32}, "absorbed_light_that_frees_the_carrier_eV": {"HSE06": 1.96, "DD-r²SCAN": 2.5, "HISS": 2.59, "r²SCAN": 0.92}, "direct_multiphonon_cross_section_at_300_K_cm²": {"HSE06": 6.5e-21, "DD-r²SCAN": 7.8e-19, "HISS": 1.5e-19, "r²SCAN": 6.7e-24}, "its_range_among_the_hybrids_in_decades": 2.1, "in_HSE06": {"coupling_eV_per_u½Å": 0.018, "coupling_taken_at": "La_Hf–Si_Hf(+2)", "Sommerfeld_factor_at_300_K": 0.0014, "coefficient_at_300_K_cm³_per_s": 4.3e-14, "cross_section_cm²": {"150 K": 1.2e-23, "450 K": 1.1e-19}, "its_activation_energy_near_300_K_eV": 0.21}}, "agreement_between_methods": {"the_level_lies": {"in the gap's lower half": "HSE06, DD-r²SCAN and HISS", "outside the gap": "r²SCAN"}, "the_lower_barrier_on_the_curves_is": {"the hole's": "HSE06, DD-r²SCAN, HISS and r²SCAN"}, "the_electron's_capture_is": {"inverted": "HSE06, DD-r²SCAN, HISS and r²SCAN"}, "the_hole's_capture_is": {"not inverted": "HSE06, DD-r²SCAN, HISS and r²SCAN"}, "range_of_λ_among_the_hybrids_as_percent_of_its_mean": 14}, "atoms_in_HSE06": {"orbital_that_takes_the_carrier": "By Löwdin's projections at x = 0.5 and one k-point, which can make like atoms differ, it has 61% on O4 (mostly p) and 15% on O1 (mostly p), and 3% on the half of the atoms that is furthest from the defect.", "bonds_and_near_distances_that_change_most_Å_from_+2_to_+1": ["O5–Si1 1.808 → 2.431", "O1–O4 2.23 → 2.49", "La1–O4 2.737 → 2.518", "Hf3–O4 2.308 → 2.108", "Si1–O4 1.776 → 1.641", "Hf1–O5 2.229 → 2.097", "Hf2–O5 2.182 → 2.072"], "columns": "atom | place at x = 0, in Å from the defect's middle | move to x = 1, in Å | moments at x = 0 and 1, in μB | Bader charges likewise", "nearest_atoms": ["La1 | -1.44 -1.45 -0.03 | 0.04 0.03 -0.03 | 0.04 0.03 | 2.22 2.22", "Si1 | 1.44 1.45 0.03 | -0.27 -0.14 -0.21 | 0.01 0.00 | 3.30 3.28", "O1 | 0.15 2.51 0.34 | 0.05 0.05 0.06 | 0.16 0.00 | -1.44 -1.55", "O2 | 2.43 2.17 -1.15 | -0.13 -0.03 0.00 | 0.01 0.01 | -1.55 -1.56", "O3 | 1.93 0.05 0.88 | -0.06 0.10 -0.05 | 0.00 0.00 | -1.54 -1.56", "O4 | 0.13 0.63 -0.86 | -0.16 -0.14 -0.10 | 0.76 0.04 | -0.96 -1.52", "O5 | 2.35 2.32 1.32 | 0.15 0.14 0.17 | 0.00 0.00 | -1.50 -1.38", "O6 | -2.40 -2.99 -1.45 | 0.01 0.01 0.00 | 0.00 0.00 | -1.39 -1.39", "O7 | -0.78 -0.68 2.05 | -0.01 -0.02 0.01 | 0.01 0.01 | -1.34 -1.35", "O8 | 0.62 -2.47 0.46 | 0.01 -0.01 0.03 | 0.38 0.36 | -1.14 -1.15", "O9 | -2.71 -0.29 -1.65 | -0.03 0.00 -0.02 | 0.01 0.01 | -1.40 -1.40", "O10 | -3.23 -0.25 1.11 | 0.00 0.00 0.00 | 0.01 0.01 | -1.39 -1.40", "O11 | -2.77 -3.02 1.30 | 0.00 -0.01 0.00 | 0.00 0.00 | -1.39 -1.40", "O12 | 2.43 -0.52 -1.67 | 0.03 -0.02 -0.03 | 0.03 0.00 | -1.34 -1.35", "Hf1 | 3.48 3.81 0.10 | -0.05 -0.04 0.04 | 0.00 0.00 | 2.77 2.78", "Hf2 | 3.06 0.78 2.69 | -0.02 0.06 -0.03 | 0.00 0.00 | 2.78 2.78", "O13 | -0.13 -0.87 -3.14 | 0.00 -0.02 -0.10 | 0.03 0.00 | -1.35 -1.35", "Hf3 | -1.23 0.81 -2.71 | 0.03 -0.03 0.03 | 0.01 0.01 | 2.77 2.77"]}, "curves_in_HSE06": {"columns": "x | Q in u½Å | the cell's energy in eV above its own minimum, of La_Hf–Si_Hf(+2) | of La_Hf–Si_Hf(+1). Brackets mark a point that the curve leaves out, as one charge's electrons are changing their state there or before it, and a dash one that wasn't obtained.", "points": ["-0.67 | -2.36 | 2.679 | –", "-0.54 | -1.91 | 1.463 | –", "-0.39 | -1.38 | 0.636 | –", "-0.28 | -0.99 | 0.284 | (1.601)", "0.00 | 0.00 | 0.000 | 1.170", "0.25 | 0.88 | 0.125 | 0.678", "0.50 | 1.76 | 0.398 | 0.330", "0.75 | 2.63 | (0.701) | 0.093", "1.00 | 3.51 | (0.705) | 0.000", "1.32 | 4.62 | (0.874) | 0.192", "1.55 | 5.44 | (1.290) | 0.626", "1.80 | 6.31 | (2.063) | 1.419", "2.05 | 7.19 | (3.238) | 2.614"]}, "host_crystal": {"primitive_cell_Å": ["5.1136 0.0000 -0.0068", "0.0000 5.1816 0.0000", "-0.8647 0.0000 5.2237"], "supercell_matrix": [[-1, 2, -1], [1, 2, 1], [2, -1, -1]], "nearest_image_Å": 12.4, "means_over_directions_in_r²SCAN": {"optical_permittivity": 4.55, "static_permittivity": 17.6, "mean_longitudinal_optical_phonon_meV": 83}, "masses_of_one_band_and_valley_in_HSE06": {"electron": {"density_of_states": 1.6, "harmonic_mean": 1.3}, "hole": {"density_of_states": 3.1, "harmonic_mean": 2.7}}}, "notes_on_the_results": {"notes_with_values_in_HSE06_unless_they_name_another_method": ["The search for starts, in HSE06 or r²SCAN, met a state well under its own lowest La_Hf–Si_Hf(+2), at this charge or another, in which the host had rearranged further or another defect had formed. That state wasn't taken as a start.", "In the search for starts La_Hf–Si_Hf(+2) had another spin within 0.1 eV, so its spin is undecided.", "This La_Hf–Si_Hf(+1) lies 0.14 eV above the lowest that was found at that charge, and so is metastable. The level between the two charges' lowest states is at 0.37 eV from the valence band's edge.", "La_Hf–Si_Hf(+1) is never the lowest charge (a negative U), by at least 0.01 eV: +2 and 0 are equal at 0.36 eV from the valence band's edge.", "The search for starts, in HSE06 or r²SCAN, met a state well under its own lowest La_Hf–Si_Hf(+1), at this charge or another, in which the host had rearranged further or another defect had formed. That state wasn't taken as a start.", "In r²SCAN the level lies outside the gap, so one of the two charges would give up its carrier to a band.", "With no defect, this host traps two holes in HSE06 as an O–O bond, and this level is little deeper than that, if at all. "]}, "run_times": ["HSE06 relaxation and search for lower electronic states in our DFT code, 4 runs (144 atoms): 43 to 75 s each on one H100.", "HSE06 in our DFT code: both charges' relaxations, the points of both curves, and the searches for lower electronic states (144 atoms): 304 s on one H100.", "HSE06 relaxation of the perfect supercell, and band edges in the primitive cell, in our DFT code (144 atoms): 19 s on one H200.", "HSE06 electron–phonon couplings with the band edges in our DFT code (144 atoms): 111 s on one H100.", "DD-r²SCAN in our DFT code: both charges' relaxations, the points of both curves, and the searches for lower electronic states (144 atoms): 491 s on one H100.", "DD-r²SCAN relaxation of the perfect supercell, and band edges in the primitive cell, in our DFT code (144 atoms): 17 s on one H200.", "HISS in our DFT code: both charges' relaxations, the points of both curves, and the searches for lower electronic states (144 atoms): 448 s on one H100.", "HISS relaxation of the perfect supercell, and band edges in the primitive cell, in our DFT code (144 atoms): 49 s on one H200.", "r²SCAN in our DFT code: both charges' relaxations, the points of both curves, and the searches for lower electronic states (144 atoms): 1,572 s on 32 vCPUs (Intel Xeon 6975P-C).", "r²SCAN relaxation of the perfect supercell, and band edges in the primitive cell, in our DFT code (144 atoms): 20 s on 32 vCPUs (AMD EPYC)."]}